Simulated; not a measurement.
{"formula": "Mn2TaTe6", "space_group": "C2/m", "property": "relaxed structure and formation energy", "method": {"name": "r²SCAN+rVV10", "program": "dft", "known_error": "On layered crystals in our tests, it missed measured formation enthalpies by 0.08 eV per atom and volumes by 1.9% on average. Its competing phases and elements may have used any of our builds. Put on one zero, their energies agreed within 0.13 meV per atom in nine of ten, but about one magnetic run in fifty ended in another state."}, "notes": ["The values with spin–orbit coupling rest on a further run, with no atom moved and the spins started along c. All the others leave it out.", "The hull is built from a list of measured and predicted phases of these elements, in the same method. Most of those were relaxed by a learned potential and then loosely by DFT, which in a few left the potential's cell as it was.", "In our tests the cohesive energies of 22 transition metals missed by 0.4 eV per atom on average, and a compound carries its elements' errors in proportion.", "The states at the Fermi level are averaged over about 0.1 eV.", "A label such as Te1 counts that element's sites, in the structure's order.", "The formation energy is relative to antiferromagnetic δ-Mn (lower in r²SCAN+rVV10 than its usual form), bcc Ta and trigonal Te.", "Our list of phases has no other structure of this formula, so none was compared.", "r²SCAN+rVV10 can give a metal moments that are too large, or that the real one lacks, and can choose the wrong order."], "structure": {"cell": {"a": 14.414, "b": 3.827, "c": 9.206, "beta": 105.12}, "sites": [["Mn", "4i", 0.3338, 0, 0.6693], ["Ta", "2a", 0, 0, 0], ["Te", "4i", 0.0259, 0, 0.3076], ["Te", "4i", 0.305, 0, 0.3635], ["Te", "4i", 0.3558, 0, 0.9775]], "relaxed_in": "r²SCAN+rVV10", "before_relaxation": {"source": "a calculated one from the Open Quantum Materials Database", "space_group": "C2/m", "cell": {"a": 15.11, "b": 3.688, "c": 9.561, "beta": 114.87}, "sites": [["Mn", "4i", 0.3536, 0, 0.6939], ["Ta", "2a", 0, 0, 0], ["Te", "4i", 0.0215, 0, 0.3065], ["Te", "4i", 0.2874, 0, 0.3833], ["Te", "4i", 0.352, 0, 0.964]]}}, "values": {"formation_energy_eV_per_atom": -0.381, "energy_above_hull_meV_per_atom": 37, "cohesive_energy_eV_per_atom": 3.75, "band_gap_eV": 0.0, "states_at_fermi_level_per_eV_per_atom": 0.39, "unenhanced_sommerfeld_coefficient_mJ_per_K2_per_mol_of_atoms": 0.92, "density_g_per_cm3": 7.16, "volume_Å3_per_atom": 27.24, "magnetic_order": "ferromagnetic", "kind_of_order_is_decided_in_this_method": true, "net_moment_μB_per_formula_unit": 7.1, "formation_energy_with_spin_orbit_eV_per_atom": -0.383, "band_gap_with_spin_orbit_eV": 0.0, "states_at_fermi_level_with_spin_orbit_per_eV_per_atom": 0.38, "dimensions_of_bonding": 2, "is_polar": false, "nearest_neighbours_Å": {"Mn–Te": 2.73, "Ta–Te": 2.76}, "neighbours": {"Mn": "6 Te at 2.73 to 2.77 Å [MnTe₆ octahedron]", "Ta": "6 Te (2 at 2.76 and 4 at 2.79 Å) [TaTe₆ octahedron, angles 87 to 93°]", "Te1": "2 Mn at 2.75 Å and 1 Ta at 2.76 Å", "Te2": "3 Mn (2 at 2.73 and 1 at 2.74 Å)", "Te3": "1 Mn at 2.77 Å and 2 Ta at 2.79 Å"}, "shortest_distances_of_other_pairs_Å": {"Mn–Mn": 3.83, "Ta–Ta": 3.83, "Mn–Ta": 3.86}, "lowest_mixture_of_other_formulas": [{"formula": "TaTe4", "space_group": "P4/ncc", "share_of_atoms": 0.556, "formation_energy_eV_per_atom": -0.297, "structure_is_from": "the Materials Project"}, {"formula": "MnTe", "space_group": "P4/nmm", "share_of_atoms": 0.444, "formation_energy_eV_per_atom": -0.568, "structure_is_from": "our own calculations"}], "energy_above_that_mixture_meV_per_atom": 37}, "notes_on_the_results": {"notes": ["DFT reaches this structure both by itself and after a learned potential has taken the relaxation's first steps. No distortion of lower symmetry was looked for, except any that an order of spins or orbitals brings, so the crystal may be unstable against one.", "Through its 6 Te, Mn shares edges with 4 Mn and 2 Ta. Through its 6 Te, Ta shares edges with 4 Mn and 2 Ta.", "The strongest bonds, judged by their lengths, form layers, and the shortest contact between those is Te–Te at 3.71 Å.", "The MnTe in the mixture lies 12 meV per atom below its usual form, which is in space group P6_3/mmc (COD 1537607)."]}, "run_times": {"relaxation_and_ground_state": ["The learned potential PET-OMat, first guess at the structure, which DFT may not use (9 atoms): 12 s on 4 vCPUs (AMD EPYC).", "r²SCAN+rVV10 single point, 2 runs (9 atoms, spin-polarised): 52 s (40 k-points) and 54 s (48 k-points) on 4 vCPUs (AMD EPYC).", "r²SCAN+rVV10 single point, 3 runs (9 atoms, spin-polarised, light settings): from 24 s (225 k-points) to 29 s (240 k-points) on 16 vCPUs (AMD EPYC), summing to 77 s.", "r²SCAN+rVV10 relaxation, 10 runs (spin-polarised): from 11 s (9 atoms, 60 k-points, 2 steps) to 6.3 min (36 atoms, 45 k-points, 9 steps) on 16 vCPUs, summing to 15 min.", "r²SCAN+rVV10 single point, 23 runs (spin-polarised, light settings): from 8 s (9 atoms, 200 k-points) to 40 s (36 atoms, 80 k-points) on 16 vCPUs (AMD EPYC), summing to 8.1 min.", "r²SCAN+rVV10 single point with band energies (9 atoms, 640 k-points, bands at 282 k-points, spin-polarised): 60 s on 16 vCPUs (AMD EPYC).", "r²SCAN+rVV10 single point with density of states (9 atoms, 96 k-points, 768-point k-mesh for the density of states, spin-polarised): 23 s on 16 vCPUs (AMD EPYC).", "r²SCAN+rVV10+SOC single point with density of states (9 atoms, 96 k-points, 768-point k-mesh for the density of states): 74 s on 16 vCPUs (AMD EPYC).", "Together these used 7.3 vCPU-hours."]}}